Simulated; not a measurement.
{"formula": "C14H13NO4S", "space_group": "P-1", "property": "relaxed structure and formation energy", "method": {"name": "r²SCAN+rVV10", "program": "dft", "known_error": "On molecular and organic crystals with hydrogen in our tests, none with a Hubbard U, it put 14 formation energies 0.1 eV per atom below their measured enthalpies, and made volumes 5% too small, on average. Its competing phases and elements may have used any of our builds. Put on one zero, their energies agreed within 0.13 meV per atom in nine of ten, but about one magnetic run in fifty ended in another state."}, "notes": ["The hull is built from a list of measured and predicted phases of these elements, in the same method. Most of those were relaxed by a learned potential and then loosely by DFT, which in a few left the potential's cell as it was.", "The formation energy leaves out zero-point energy, which matters with so much hydrogen, and in our tests those of compounds rich in N–H bonds lay 0.06 to 0.19 eV per atom below their measured enthalpies.", "The cohesive energy is relative to free atoms, and not to free molecules.", "An organic compound can lie far above the hull and still keep, since its bonds change only over high barriers.", "The groups are judged by their atoms' distances, and leave out bonds to metals.", "A label such as C1 counts that element's sites, in the structure's order.", "The formation energy is relative to graphite, H₂ molecules, O₂ molecules, N₂ molecules and orthorhombic S₈.", "Our list of phases has no other structure of this formula, so none was compared.", "In a crystal of molecules, the gap in r²SCAN+rVV10 was typically 35 to 45% narrower than by G₀W₀ in our tests."], "values": {"formation_energy_eV_per_atom": -0.259, "energy_above_hull_meV_per_atom": 203, "cohesive_energy_eV_per_atom": 5.03, "band_gap_eV": 3.39, "gap_is_direct": false, "least_direct_gap_eV": 3.42, "density_g_per_cm3": 1.54, "volume_Å3_per_atom": 9.52, "magnetic_order": "none", "covalent_groups_of_non_metals_per_formula_unit": {"C14H13NO4S": 1}, "dimensions_of_bonding": 0, "is_polar": false, "nearest_neighbours_Å": {"H–N": 1.02, "H–O": 1.02, "C–H": 1.08, "C–O": 1.24, "C–C": 1.38, "O–S": 1.44}, "neighbours": {"C1": "2 O at 1.24 and 1.31 Å (123° apart) and 1 C at 1.47 Å", "C2 and C7": "3 C at 1.39 to 1.50 Å", "C3, C4, C8, C9, C10, C11, C12 and C13": "1 H at 1.08 Å and 2 C at 1.38 to 1.40 Å (C–C–C 119 to 121°)", "C5": "2 C at 1.39 and 1.40 Å and 1 N at 1.43 Å", "C6": "2 C at 1.39 Å (121° apart) and 1 S at 1.76 Å", "C14": "3 H (2 at 1.09 and 1 at 1.10 Å) and 1 C at 1.50 Å", "H1, H3, H5, H6, H7, H8, H9, H10, H11, H12 and H13": "1 C at 1.08 to 1.10 Å", "H2": "1 N at 1.02 Å, facing 1 O at 2.00 Å (N–H···O 166°)", "H4": "1 O at 1.02 Å, facing 1 O at 1.57 Å (O–H···O 174°)", "O1": "1 C at 1.24 Å", "O2": "1 H at 1.02 Å and 1 C at 1.31 Å", "O3 and O4": "1 S at 1.44 Å", "N": "1 H at 1.02 Å, 1 C at 1.43 Å and 1 S at 1.66 Å (C–N–S 117°)", "S": "2 O at 1.44 Å (120° apart), 1 N at 1.66 Å and 1 C at 1.76 Å"}, "lowest_mixture_of_other_formulas": [{"formula": "C", "share_of_atoms": 0.417}, {"formula": "H2O", "space_group": "R-3", "share_of_atoms": 0.364, "formation_energy_eV_per_atom": -1.067, "structure_is_from": "the Materials Project"}, {"formula": "(NH4)2S", "space_group": "Fm-3m", "share_of_atoms": 0.125, "formation_energy_eV_per_atom": -0.377, "structure_is_from": "OQMD"}, {"formula": "(NH4)2S5", "space_group": "P2_1/c", "share_of_atoms": 0.057, "formation_energy_eV_per_atom": -0.3, "structure_is_from": "the Materials Project"}, {"formula": "CH4", "space_group": "I-43m", "share_of_atoms": 0.038, "formation_energy_eV_per_atom": -0.258, "structure_is_from": "the Materials Project"}], "energy_above_that_mixture_meV_per_atom": 203}, "structure": {"cell": {"a": 5.086, "b": 6.785, "c": 19.317, "alpha": 81.67, "beta": 83.07, "gamma": 72.85}, "sites": [["C", "2i", 0.0151, 0.2852, 0.4456], ["C", "2i", 0.032, 0.1063, 0.4084], ["C", "2i", 0.0599, 0.1186, 0.127], ["C", "2i", 0.0334, 0.2659, 0.8697], ["C", "2i", 0.0626, 0.7659, 0.3405], ["C", "2i", 0.1575, 0.759, 0.172], ["C", "2i", 0.1348, 0.9015, 0.9145], ["C", "2i", 0.1578, 0.0548, 0.669], ["C", "2i", 0.2055, 0.9513, 0.1706], ["C", "2i", 0.1744, 0.8858, 0.6344], ["C", "2i", 0.1759, 0.0967, 0.913], ["C", "2i", 0.2517, 0.9264, 0.4174], ["C", "2i", 0.266, 0.7559, 0.3841], ["C", "2i", 0.3044, 0.7149, 0.9567], ["H", "2i", 0.0973, 0.2675, 0.1268], ["H", "2i", 0.0977, 0.4271, 0.7049], ["H", "2i", 0.0736, 0.4149, 0.8668], ["H", "2i", 0.2104, 0.3905, 0.5047], ["H", "2i", 0.1872, 0.6038, 0.976], ["H", "2i", 0.3145, 0.0484, 0.7034], ["H", "2i", 0.3525, 0.9713, 0.2031], ["H", "2i", 0.3244, 0.1154, 0.9455], ["H", "2i", 0.346, 0.7468, 0.6406], ["H", "2i", 0.3775, 0.7567, 1.0018], ["H", "2i", 0.4079, 0.9194, 0.4517], ["H", "2i", 0.432, 0.6144, 0.3925], ["H", "2i", 0.4844, 0.6357, 0.9238], ["O", "2i", 0.1917, 0.5635, 0.5525], ["O", "2i", 0.2372, 0.2691, 0.4768], ["O", "2i", 0.3082, 0.3608, 0.2133], ["O", "2i", 0.4409, 0.4149, 0.7479], ["N", "2i", 0.0866, 0.5887, 0.3059], ["S", "2i", 0.3068, 0.5547, 0.235]], "relaxed_in": "r²SCAN+rVV10", "before_relaxation": {"source": "a measured one from the Crystallography Open Database", "space_group": "P-1", "cell": {"a": 5.159, "b": 6.928, "c": 20.035, "alpha": 83.57, "beta": 86.36, "gamma": 72.82}, "sites": [["C", "2i", 0.0157, 0.284, 0.4469], ["C", "2i", 0.0281, 0.1089, 0.4092], ["C", "2i", 0.0313, 0.118, 0.133], ["C", "2i", 0.0495, 0.2551, 0.8656], ["C", "2i", 0.0578, 0.7795, 0.3398], ["C", "2i", 0.1343, 0.7721, 0.1769], ["C", "2i", 0.153, 0.9042, 0.9093], ["C", "2i", 0.1608, 0.0474, 0.6688], ["C", "2i", 0.1759, 0.9595, 0.1761], ["C", "2i", 0.177, 0.8833, 0.6334], ["C", "2i", 0.1892, 0.0924, 0.908], ["C", "2i", 0.2453, 0.9345, 0.4178], ["C", "2i", 0.2585, 0.7694, 0.3837], ["C", "2i", 0.3169, 0.7243, 0.9541], ["H", "2i", 0.0603, 0.2444, 0.1326], ["H", "2i", 0.063, 0.412, 0.7033], ["H", "2i", 0.0787, 0.3814, 0.8655], ["H", "2i", 0.1959, 0.3755, 0.4989], ["H", "2i", 0.2136, 0.6297, 0.9653], ["H", "2i", 0.296, 0.0414, 0.6983], ["H", "2i", 0.3002, 0.9789, 0.2044], ["H", "2i", 0.3123, 0.1112, 0.9369], ["H", "2i", 0.3254, 0.768, 0.6383], ["H", "2i", 0.358, 0.7703, 0.9945], ["H", "2i", 0.3824, 0.9289, 0.4465], ["H", "2i", 0.4022, 0.6515, 0.3902], ["H", "2i", 0.4828, 0.6589, 0.9309], ["O", "2i", 0.1931, 0.5672, 0.5548], ["O", "2i", 0.2221, 0.2721, 0.4799], ["O", "2i", 0.2874, 0.3862, 0.2153], ["O", "2i", 0.4644, 0.3963, 0.7442], ["N", "2i", 0.0818, 0.6067, 0.3038], ["S", "2i", 0.2869, 0.5744, 0.2376]]}}, "measured": ["Measured at an unlisted temperature: a = 5.159 Å, b = 6.928 Å, c = 20.035 Å, α = 83.57°, β = 86.36° and γ = 72.82° (Mustafa et al., Acta Crystallographica E, 2011; COD 2229675). The relaxed volume is 7.6% smaller. In the measured cell, the relaxed fractional coordinates put every atom but H within 0.19 Å of its measured place, and every H within 0.32 Å. A measured place of H is often rough, above all where it was found with X-rays, which hardly see H and put it too near the atom that it is bonded to."], "notes_on_the_results": {"notes": ["DFT reaches this structure both by itself and after a learned potential has taken the relaxation's first steps. No distortion of lower symmetry was looked for, except any that an order of spins or orbitals brings, so the crystal may be unstable against one.", "Its volume ends 8% smaller than in the measured structure from which it began. The calculation leaves out thermal and zero-point expansion.", "The strongest bonds, judged by their lengths, form separate C₁₄H₁₃O₄NS groups, and the shortest contact between those is H–O at 1.57 Å. Between atoms other than H it is O–O at 2.58 Å.", "No moments survive from a start with parallel spins.", "The band gap is indirect, from Γ to the zone-boundary point k = (0.5, 0, 0.5). The least direct gap lies at the zone-boundary point k = (0.5, 0, 0). Here k is in the reciprocal axes of the conventional cell."]}, "run_times": {"relaxation_and_ground_state": ["The learned potential PET-MAD, first guess at the structure, which DFT may not use (66 atoms): 47 s on 4 vCPUs (AMD EPYC).", "r²SCAN+rVV10 single point, 2 runs (66 atoms, spin-polarised): 9 s (18 k-points) and 13 s (20 k-points) on 16 vCPUs (AMD EPYC).", "r²SCAN+rVV10 relaxation, 5 runs (66 atoms): from 5 s (12 k-points, 2 steps) to 38 s (70 k-points, 2 steps) on 16 vCPUs, summing to 2.2 min.", "r²SCAN+rVV10 single point with band energies, 2 runs (66 atoms, 20 k-points): 17 s (bands at 22 k-points) and 51 s (bands at 67 k-points) on 16 vCPUs (Intel Xeon).", "Together these used 62 vCPU-minutes."]}}